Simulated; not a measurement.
{"formula": "RbCuZrS3", "space_group": "Cmcm", "property": "relaxed structure and ground state", "method": {"name": "PBE", "program": "VASP 6.6.1", "in_general": "The crystal is relaxed with density functional theory in VASP, a plane-wave PAW code, using PBE, a GGA functional, with spin. DFT starts from a learned potential's guess (PET-MAD or PET-OMat) where that lies near the starting structure, and from the starting structure too where the guess goes far. A few collinear magnetic orders are tried wherever a moment survives, and the relaxation keeps the starting symmetry unless such an order lowers it. All this is at 0 K, for perfectly ordered crystals, without zero-point energy, spin–orbit coupling, a Hubbard U or long-range dispersion forces. VASP gives the energies, forces and stresses, and our own optimiser moves the atoms and the cell, with the stress corrected for the finite cutoff."}, "values": {"volume_Å3_per_atom": 23.21, "density_g_per_cm3": 4.01, "formation_energy_eV_per_atom": -1.287, "band_gap_eV": 0.63, "least_direct_gap_eV": 0.63, "magnetic_order": "none"}, "structure": {"cell": {"a": 3.784, "b": 14.96, "c": 9.842}, "sites": [["Rb", "4c", 0, 0.2559, 0.25], ["Cu", "4c", 0, 0.5324, 0.25], ["Zr", "4a", 0, 0, 0], ["S", "4c", 0, 0.9402, 0.25], ["S", "8f", 0, 0.3856, 0.553]], "relaxed_in": "PBE", "starting_structure": "a calculated one from the Alexandria database", "before_relaxation": {"space_group": "Cmcm", "cell": {"a": 3.785, "b": 14.941, "c": 9.861}, "sites": [["Rb", "4c", 0, 0.2562, 0.25], ["Cu", "4c", 0, 0.5328, 0.25], ["Zr", "4a", 0, 0, 0], ["S", "4c", 0, 0.94, 0.25], ["S", "8f", 0, 0.385, 0.5535]]}}, "notes_on_the_results": {"notes": ["Relaxed RbCuZrS₃: space group Cmcm, 12 atoms in the primitive cell, 23.21 Å³ per atom, 4.01 g/cm³", "Neighbours: Rb has 8 S (2 at 3.34, 4 at 3.44 and 2 at 3.56 Å). Cu has 4 S (2 at 2.29 and 2 at 2.34 Å) and 4 Zr at 3.14 Å [CuS₄ tetrahedron, angles 108 to 115°]. Zr has 6 S (4 at 2.60 and 2 at 2.62 Å) and 4 Cu at 3.14 Å [ZrS₆ octahedron, angles 87 to 93°]. S1 has 2 Cu at 2.34 Å (108° apart), 2 Zr at 2.62 Å and 2 Rb at 3.34 Å. S2 has 1 Cu at 2.29 Å, 2 Zr at 2.60 Å and 3 Rb (2 at 3.44 and 1 at 3.56 Å). The shortest Rb–Rb distance is 3.78 Å, Cu–Cu 3.78 Å, Zr–Zr 3.78 Å and Rb–Cu 3.84 Å.", "Formation energy: −1.287 eV per atom, from bcc Rb (space group Im-3m), fcc Cu (space group Fm-3m), hcp Zr (space group P6_3/mmc) and orthorhombic S₈ (space group Fddd).", "Magnetism: no moments survive from a start with parallel spins.", "Band gap (PBE): 0.63 eV, direct, at Γ."]}, "run_times": {"this_calculation": ["The learned potential PET-MAD, first guess at the structure, which DFT may not use (12 atoms): 14 s on 4 vCPUs (Intel Xeon).", "VASP, PBE single point, 2 runs (12 atoms): 79 s (20 k-points, spin-polarised, light settings) and 94 s (80 k-points) on 16 vCPUs (AMD EPYC).", "The learned potential PET-OMat, finite-difference Hessian to precondition DFT's relaxation (12 atoms): 8 s on 4 vCPUs (AMD EPYC).", "VASP, PBE relaxation (12 atoms, 48 k-points, 3 steps): 2.5 min on 16 vCPUs (AMD EPYC).", "VASP, PBE single point with band energies (12 atoms, 80 k-points, bands at 103 k-points): 3.5 min on 16 vCPUs (AMD EPYC).", "Together these used 2.4 vCPU-hours."]}}